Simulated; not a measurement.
{"formula": "Mg2PtGa8", "space_group": "P4/mmm", "property": "Bader charges", "method": {"name": "r²SCAN, with Bader's analysis of the density", "program": "our DFT code", "known_error": "In our tests on over 100 crystals, our DFT code's and VASP's mean charges of an element differed by 0.01 e in the median, and by about 0.3 e at most, in perchlorates, where our DFT code's match a calculation with all the electrons."}, "notes": ["Sites are numbered by element in the order of the structure's list, and are given only where an element's atoms differ by 0.05 e or more.", "A Bader charge is not an oxidation state: in a salt it's usually smaller, and in an alloy it also counts how the atoms share the space.", "Our own script averages the atoms' charges, and gives any maximum of the density on a bond between two like atoms of a non-metal or metalloid to those atoms.", "Electrons between the atoms, as in an electride, count as an atom's unless the density has a maximum there.", "The values leave out spin–orbit coupling."], "values": {"mean_charges_e": {"Mg": 1.6, "Pt": -1.37, "Ga": -0.23}, "charges_of_unlike_sites_e": {"Ga1": -0.55, "Ga2": -0.54, "Ga3": 0.09}, "mean_basin_volumes_Å3": {"Mg": 6.2, "Pt": 23.1, "Ga": 19.9}}, "structure": {"cell": {"a": 4.237, "c": 10.839}, "sites": [["Mg", "2g", 0, 0, 0.3182], ["Pt", "1a", 0, 0, 0], ["Ga", "2e", 0, 0.5, 0.5], ["Ga", "2h", 0.5, 0.5, 0.3049], ["Ga", "4i", 0, 0.5, 0.134]], "relaxed_in": "r²SCAN", "starting_structure": "a calculated one from the Alexandria database"}, "ground_state": {"method": "r²SCAN", "program": "our DFT code", "energy_above_hull_meV_per_atom": 97, "magnetic_order": "none"}, "run_times": {"this_property": ["Our DFT code, r²SCAN single point with Bader charges (11 atoms, 432 k-points): 25 s on 4 vCPUs (AMD EPYC)."]}}